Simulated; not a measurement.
{"formula": "K2AsP2", "space_group": "Fmmm", "property": "spin–orbit splittings at the band edges", "method": {"name": "r²SCAN with spin–orbit coupling", "program": "dft", "known_error": "In our tests on 11 semiconductors with no atom heavier than tellurium, r²SCAN's split-off energies were typically 5% under the measured ones (in Carrier and Wei, arXiv:cond-mat/0403409), while its gaps are usually too narrow, and its spin splittings have had only one test against measurement (Sakano et al., arXiv:1205.3005)."}, "notes": ["The bands, and so the gap, were made self-consistent with spin–orbit coupling, with no atom moved.", "The crystal has an inversion, which with time reversal keeps every level twofold, so no band's spins are split.", "Coordinates of k are in the reciprocal axes of the conventional cell."], "caution": "The crystal's structure or ground state is in some doubt; see the notes after the results.", "structure": {"cell": {"a": 8.694, "b": 9.416, "c": 14.147}, "sites": [["K", "8f", 0.25, 0.25, 0.25], ["K", "8h", 0, 0.2299, 0], ["As", "8i", 0, 0, 0.3406], ["P", "16n", 0.2247, 0, 0.4241]], "relaxed_in": "r²SCAN+rVV10", "starting_structure": "a calculated one from the Open Quantum Materials Database"}, "values": {"r²SCAN_gap_without_the_coupling_eV": 0.82, "r²SCAN_gap_with_the_coupling_eV": 0.82, "valence_top_at": "zone-boundary point k = (0, 1, 0)", "conduction_bottom_at": "zone-boundary point k = (0, 1, 0)", "valence_spin_splitting_meV": 0, "valence_spin_splitting_coefficient_α_eV_Å": 0, "conduction_spin_splitting_meV": 0, "conduction_spin_splitting_coefficient_α_eV_Å": 0}, "ground_state": {"method": "r²SCAN+rVV10", "program": "dft", "energy_above_hull_meV_per_atom": 15, "magnetic_order": "none"}, "notes_on_the_results": {"notes": ["Without the coupling, the conduction edge at the zone-boundary point k = (0, 1, 0) has three levels within 268 meV. With it, the second pair of levels there lies 177 meV higher than the first, and the third 282 meV higher. The closest fit to one threefold level has a split-off energy of 80 meV. That doesn't count as a value, since the fit misses one of the levels by 10 meV.", "Without the coupling, the valence edge isn't a threefold level that lies clear of the other bands, so it gets no split-off energy.", "The remaining notes are on the crystal's structure and ground state.", "At its size, the gap in r²SCAN+rVV10 is typically 20 to 40% too narrow, by our tests, and can be under half the real one."]}, "run_times": {"this_property": ["r²SCAN single point, 2 runs (10 atoms): 8 s (32 k-points) and 15 s (147 k-points) on 4 vCPUs (Intel Xeon).", "r²SCAN single point with band energies (10 atoms, 75 k-points, bands at 89 k-points): 5 s on 16 vCPUs (AMD EPYC).", "r²SCAN single point with band energies (10 atoms, 75 k-points, bands at 11 k-points): 10 s on 4 vCPUs (Intel Xeon).", "r²SCAN+SOC single point with band energies (10 atoms, 75 k-points, with a search for the band edges over many further k-points): 12 s on 16 vCPUs (Intel Xeon).", "Together these used 6.7 vCPU-minutes."]}}